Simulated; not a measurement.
{"formula": "Co5Si2B", "space_group": "I4/mcm", "property": "orbital make-up of the electronic states", "method": {"name": "r²SCAN, with Löwdin's projections of the states", "program": "our DFT code", "known_error": "In our tests on 61 crystals, our DFT code and VASP agreed within 0.05 eV on a centre and 1 point on a share nine times in ten, but another choice of orbitals often changes a share by 10 to 60% of itself, and typically moves a centre by 0.1 eV, or by 0.3 for an early metal's d and 0.7 for a metal's p."}, "notes": ["Our DFT code projects the states on free atoms' orbitals, made orthogonal by Löwdin's method, and our own script averages over energy, so counts and shares are approximate.", "A shell's centre is the mean energy of the middle 80% of its filled states, over all its element's atoms, and its marks are the means around their 10% and 90% points. Its count includes its share of the bonds, so a formally empty shell has one too.", "Energies are from the Fermi level, and states are counted down to −12 eV, or −17 for Si 3p and B 2p. A shell may have gaps between its marks, so its centre is a mean and needn't be a level. Weight in a distant band can pull a mark far out, and the centre too.", "Densities of states are of both spins, and are converged to about 5%, except beside narrow peaks and in dips. Those at the Fermi level are averaged over about 0.1 eV, so beside a steep edge they take in its tail.", "The rest of the states lies in shells that aren't named, such as most elements' outer s, or in no orbital, as between the atoms. Most metals' empty p shells aren't projected on, so their neighbours' counts and shares take in part of that weight.", "The remaining notes are on the crystal's structure and ground state.", "r²SCAN puts the magnetic metals Cr, Fe and Co too low in energy beside many of their compounds, so one that has been made can seem unstable, most of all where that element is among its competing phases.", "r²SCAN can give a metal moments that are too large, or that the real one lacks, and can choose the wrong order."], "structure": {"cell": {"a": 8.551, "c": 4.343}, "sites": [["Co", "4b", 0, 0.5, 0.25], ["Co", "16k", 0.0732, 0.2052, 0], ["Si", "8h", 0.1684, 0.6684, 0], ["B", "4a", 0, 0, 0.25]], "relaxed_in": "r²SCAN", "starting_structure": "a calculated one from the Open Quantum Materials Database"}, "values": {"filled_shells": {"Co 3d": {"electrons_per_atom": 7.9, "centre_eV": -2.72, "lower_mark_eV": -5.2, "upper_mark_eV": -0.9}, "Si 3p": {"electrons_per_atom": 3.0, "centre_eV": -5.11, "lower_mark_eV": -8.3, "upper_mark_eV": -2.1}, "B 2p": {"electrons_per_atom": 2.7, "centre_eV": -5.31, "lower_mark_eV": -9.3, "upper_mark_eV": -2.3}}, "states_at_the_fermi_level_per_eV_per_atom": 0.46, "mean_states_per_eV_per_atom_in_ranges_from_the_fermi_level": {"−1.5 to 0 eV": 0.8, "−0.3 to 0 eV": 0.4, "0 to 0.3 eV": 0.58, "0 to 1.5 eV": 0.57}, "shares_at_the_fermi_level_percent": {"Co 3d": 82, "Si 3p": 8, "B 2p": 4, "the rest": 5}, "states_at_the_fermi_level_per_eV_per_atom_of_its_element": {"Co 3d": 0.6, "Si 3p": 0.15, "B 2p": 0.14}}, "ground_state": {"method": "r²SCAN", "program": "our DFT code", "energy_above_hull_meV_per_atom": 27, "magnetic_order": "ferromagnetic"}, "notes_on_the_results": {"notes": ["Within 1.5 eV of the Fermi level the density of states, per eV and atom and averaged over about 0.1 eV, is highest (1.40) at the lower end of that range. Within 1.5 eV of the Fermi level it is lowest (0.26) at the upper end of that range."]}, "run_times": {"this_property": ["Our DFT code, r²SCAN single point with density of states (16 atoms, 9×9×9 k-mesh, 17×17×17 k-mesh for the density of states, spin-polarised): 86 s on 16 vCPUs (AMD EPYC)."]}}